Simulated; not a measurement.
{"formula": "K3RhO3", "space_group": "P-1", "property": "relaxed structure and formation energy", "method": {"name": "r²SCAN", "program": "dft", "known_error": "On oxides and halides in our tests, it missed measured formation enthalpies by 0.07 eV per atom and volumes by 1% on average. Its competing phases and elements may have used any of our builds. Put on one zero, their energies agreed within 0.13 meV per atom in nine of ten, but about one magnetic run in fifty ended in another state."}, "notes": ["DFT took every step of the relaxation. No distortion of lower symmetry was looked for, except any that an order of spins or orbitals brings, so the crystal may be unstable against one.", "The hull is built from a list of measured and predicted phases of these elements, in the same method. Most of those were relaxed by a learned potential and then loosely by DFT, which in a few left the potential's cell as it was.", "In our tests the cohesive energies of 22 transition metals missed by 0.4 eV per atom on average, and a compound carries its elements' errors in proportion.", "A label such as K1 counts that element's sites, in the structure's order.", "The formation energy is relative to bcc K, fcc Rh and O₂ molecules.", "Our list of phases has no other structure of this formula, so none was compared.", "In our tests on compounds of Rh, Ir, Pd, Pt or Au with oxygen or a halogen, the gap in r²SCAN was typically 30 to 50% narrower than HSE06's, which may itself be too wide."], "caution": "Some of these results are doubtful; see the notes after them.", "structure": {"cell": {"a": 6.172, "b": 6.405, "c": 7.314, "alpha": 83.81, "beta": 101.08, "gamma": 100.96}, "sites": [["K", "2i", 0.2688, 0.1784, 0.4549], ["K", "2i", 0.2618, 0.1835, 0.9464], ["K", "2i", 0.2465, 0.6368, 0.2344], ["Rh", "2i", 0.2766, 0.7381, 0.7529], ["O", "2i", 0.0338, 0.7469, 0.8621], ["O", "2i", 0.3294, 0.5016, 0.6607], ["O", "2i", 0.4906, 0.98, 0.7505]], "relaxed_in": "r²SCAN", "before_relaxation": {"source": "a calculated one from the Open Quantum Materials Database", "space_group": "P-1", "cell": {"a": 6.131, "b": 6.284, "c": 7.223, "alpha": 92.29, "beta": 106.93, "gamma": 94.63}, "sites": [["K", "2i", 0.1978, 0.0625, 0.4216], ["K", "2i", 0.2788, 0.1457, 0.9926], ["K", "2i", 0.2805, 0.5798, 0.2612], ["Rh", "2i", 0.2314, 0.6165, 0.7473], ["O", "2i", 0.0876, 0.7554, 0.907], ["O", "2i", 0.1567, 0.3273, 0.6822], ["O", "2i", 0.4379, 0.7704, 0.6431]]}}, "values": {"formation_energy_eV_per_atom": -1.231, "energy_above_hull_meV_per_atom": 51, "cohesive_energy_eV_per_atom": 3.59, "band_gap_eV": 1.11, "gap_is_direct": false, "least_direct_gap_eV": 1.15, "density_g_per_cm3": 3.21, "volume_Å3_per_atom": 19.84, "magnetic_order": "none", "dimensions_of_bonding": 3, "is_polar": false, "nearest_neighbours_Å": {"Rh–O": 1.83, "K–O": 2.62}, "neighbours": {"K1": "5 O (4 at 2.62 to 2.74 and 1 at 3.09 Å)", "K2": "5 O at 2.63 to 2.95 Å", "K3": "5 O at 2.67 to 3.12 Å [1 more O at 3.70 Å]", "Rh": "3 O (1 at 1.83 and 2 at 1.84 Å) [RhO₃ trigonal plane]", "O1 and O2": "1 Rh at 1.83 to 1.84 Å and 5 K at 2.62 to 3.12 Å", "O3": "1 Rh at 1.84 Å and 5 K at 2.66 to 2.76 Å"}, "shortest_distances_of_other_pairs_Å": {"K–K": 3.21, "K–Rh": 3.24}, "lowest_mixture_of_other_formulas": [{"formula": "K4RhO4", "space_group": "C2/m", "share_of_atoms": 0.964, "formation_energy_eV_per_atom": -1.33, "structure_is_by_analogy": true}, {"formula": "Rh", "share_of_atoms": 0.036}], "energy_above_that_mixture_meV_per_atom": 51, "lower_form_from_a_second_start": {"space_group": "Cmcm", "cell": {"a": 8.935, "b": 11.119, "c": 5.475}, "sites": [["K", "4c", 0, 0.1076, 0.25], ["K", "8g", 0.2006, 0.3856, 0.25], ["Rh", "4c", 0, 0.7036, 0.25], ["O", "4c", 0, 0.8692, 0.25], ["O", "8g", 0.1818, 0.6267, 0.25]]}}, "notes_on_the_results": {"notes": ["The crystal's relaxation moved far from the starting structure.", "Started from a learned potential's guess instead, DFT relaxes the crystal into another form, with space group Cmcm and 19.43 Å³ per atom, which is 34 meV per atom lower, and which the energy above the hull doesn't count.", "Neighbours in that form: K1 has 5 O (1 at 2.65, 2 at 2.75 and 2 at 2.85 Å) [KO₅ square pyramid]. K2 has 5 O at 2.68 to 3.07 Å. Rh has 3 O at 1.84 Å [RhO₃ trigonal plane]. O1 has 1 Rh at 1.84 Å and 5 K (1 at 2.65, 2 at 2.68 and 2 at 2.75 Å). O2 has 1 Rh at 1.84 Å and 5 K at 2.69 to 3.07 Å. The shortest K–Rh distance is 3.35 Å and K–K 3.57 Å.", "The other values and the later notes are of the crystal, and not of that form.", "No moments survive from a start with parallel spins.", "The band gap is indirect, from a point near k = (0.04, 0.31, −0.44) to the zone-boundary point k = (0.5, −0.5, 0). The least direct gap lies at the zone-boundary point k = (0.5, −0.5, 0). Here k is in the reciprocal axes of the conventional cell."]}, "run_times": {"relaxation_and_ground_state": ["The learned potential PET-MAD, first guess at the structure, which DFT may not use (14 atoms): 20 s on 4 vCPUs (AMD EPYC).", "r²SCAN single point (14 atoms, 36 k-points, spin-polarised): 40 s on 4 vCPUs (Intel Xeon).", "r²SCAN single point, 2 runs (14 atoms): 9 s (144 k-points) and 11 s (48 k-points, spin-polarised) on 16 vCPUs (AMD EPYC).", "r²SCAN relaxation, 5 runs (14 atoms): from 5 s (24 k-points, 2 steps) to 16 s (24 k-points, 14 steps) on 16 vCPUs (AMD EPYC), summing to 50 s.", "r²SCAN single point with band energies, 2 runs (14 atoms, 40 k-points): 8 s (bands at 52 k-points) and 13 s (bands at 150 k-points) on 16 vCPUs (AMD EPYC).", "Together these used 28 vCPU-minutes."]}}